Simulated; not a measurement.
{"material": "YPt₃ on 3C-SiC(110)", "family": "contacts to silicon carbide", "design": {"semiconductor": "3C-SiC", "face": "(110)", "contact": "YPt3"}, "name": "YPt₃ on 3C-SiC(110)", "semiconductor": "3C-SiC", "semiconductor_face": "(110)", "contact": "YPt3", "contact_structure": "relaxed from COD 1537937", "contact_space_group": "Pm-3m", "spin": "none, so any magnetic order is left out", "terminating_element": null, "segregated_element": null, "method": "Periodic cells of alternating semiconductor and contact, each with two interfaces and its own orientation of the contact, which takes the strain. The learned potential PET-MAD chose each cell's endings and arrangement. Our DFT code then relaxed all but the semiconductor's middle in r²SCAN (PAW, 480 eV). A barrier joins r²SCAN's Fermi level to the bulk's HSE06 band edges through the electrostatic potential in that middle, with spin–orbit coupling in the valence edge. It and the interface energy are means of the cell's two interfaces. The interface energy is against the bulk semiconductor and the strained contact, whose strain energy is the learned potential's, at the chemical potentials given, which are in the middle of any range that is left free, and against the pure element for any added atoms. That with no reservoir has each cell at the potentials that favour it least, of those that the two crystals allow. A relaxation has settled once its forces are under 0.12 eV/Å and the next step promises under 0.03 eV, or once they are under 0.35 eV/Å and two steps have gained under 0.03 eV.", "check_against_measurements": {"summary": "This method failed its comparison with measurements on such contacts. Against 8 published barriers of cleanly laid or reacted contacts on bare 6H-SiC, it was 0.39 eV off (root mean square), and 0.18 eV too high on average. Seven more, on oxygen-covered 3C-SiC, were 0.71 eV too low. Over all 15, the difference between two contacts was 0.51 eV off, which is worse than the 0.41 eV of predicting none, and had the right sign in only 12 of 23 pairs that differ by 0.2 eV or more. Most compounds, and interface energies, are unchecked. The calculated gaps are 0.11 to 0.14 eV under the measured ones in Hara's thesis (Kyoto University). So these values are this method's, and aren't known to be a real contact's.", "properties": {}}, "notes": ["with one cell, the barrier is that of the arrangement found, and another search could give a different one", "every interface is clean and at 0 K; the search lets the outer 3 to 4 Å of each crystal mix, which for a reactive metal can take up most or all of the contact, as that may be only 11 Å thick", "the search is short and can miss the lowest arrangement, and the barriers have no image lowering or band bending", "the k-mesh is shifted to leave out the zone's centre, so states at a band's very edge aren't sampled; a negative barrier means that the Fermi level lies in the band, and its size is rough", "VASP supplied the band edges' small steps from the k-mesh to the true extrema, and the spin–orbit shift"], "electron_barrier_eV": 0.54, "hole_barrier_eV": 1.69, "hse06_band_gap_eV": 2.22, "interface_energy_J_per_m2": 1.4, "interface_energy_with_no_reservoir_J_per_m2": 1.94, "values_are": "means over the cells", "cells_without_a_result": 0, "barrier_standard_error_eV": 0.27, "barrier_standard_error_is": "from the 0.27 eV by which such a contact's cells usually scatter", "chemical_potentials_against_the_elements_eV": {"Si": -0.36, "C": -0.36, "Y": -2.14, "Pt": -0.71}, "cells": [{"contact_face": "(100)", "contact_strains_percent": [6.3, 0.2], "area_angstrom2": 53.6, "formula": "C49Pt35Si57Y12", "electron_barrier_eV": 0.54, "hole_barrier_eV": 1.69, "interface_energy_J_per_m2": 1.4, "rough_electron_barriers_at_the_semiconductors_upper_and_lower_faces_from_the_field_in_its_middle_eV": [0.8, 0.27], "k_mesh": [6, 4, 1], "largest_force_eV_per_angstrom": 0.044, "relaxation_settled": true, "thickest_mixed_layer_angstrom": 1.1, "contact_atoms": 47, "contact_atoms_over_3.6_angstrom_from_the_semiconductors": 31, "structure_from_the_learned_potential": {"lattice_angstrom": [[-6.157, 0.0, 0.0], [-3.079, -8.707, 0.0], [-1.311, 1.248, 37.32]], "species": ["Pt", "Y", "Pt", "Y", "Y", "Pt", "Si", "Pt", "Pt", "Pt", "Pt", "Pt", "Si", "Si", "Si", "Si", "Si", "Si", "Si", "C", "C", "Si", "C", "C", "Si", "C", "C", "Si", "C", "Si", "Si", "C", "Si", "Si", "C", "Si", "C", "Si", "C", "Si", "C", "Si", "C", "Si", "C", "Si", "C", "Si", "C", "Si", "C", "Si", "C", "Si", "C", "Si", "C", "Si", "C", "Si", "C", "Si", "C", "Si", "C", "Si", "C", "Si", "C", "Si", "C", "Si", "C", "Si", "C", "Si", "C", "Si", "C", "Si", "C", "Si", "C", "Si", "C", "Si", "C", "Si", "C", "Si", "C", "Si", "C", "Si", "C", "Si", "C", "Si", "C", "Si", "C", "C", "Si", "C", "Si", "C", "Si", "Si", "C", "C", "Si", "Si", "C", "Si", "Si", "C", "Si", "Y", "Y", "Y", "Pt", "Pt", "Pt", "Pt", "Pt", "Pt", "Pt", "Pt", "Pt", "Pt", "Pt", "Pt", "Y", "Y", "Y", "Pt", "Pt", "Pt", "Pt", "Pt", "Pt", "Pt", "Pt", "Pt", "Y", "Y", "Y", "Pt", "Pt", "Pt", "Pt", "Pt", "Pt"], "cartesian_positions_angstrom": [[-6.016, -4.914, -13.991], [-3.014, -4.722, -13.749], [-2.996, -1.933, -13.554], [-5.968, -7.755, -13.524], [-6.204, -2.106, -13.491], [-2.931, -7.733, -13.471], [-5.134, -5.321, -11.864], [-4.487, -0.658, -11.686], [-7.486, -5.515, -11.68], [-1.763, -2.674, -10.82], [-4.325, -7.322, -10.734], [-4.525, -3.221, -10.716], [-8.038, -7.429, -10.54], [-6.389, -0.827, -10.311], [-3.111, -4.959, -10.231], [-2.732, -0.471, -10.209], [-6.401, -4.306, -9.931], [-4.635, -6.505, -8.502], [-4.587, -2.187, -8.496], [-6.144, -1.138, -8.456], [-6.202, -5.427, -8.438], [-1.539, -2.186, -8.418], [-3.055, -1.07, -8.434], [-3.074, -5.453, -8.423], [-7.711, -6.561, -8.396], [-4.623, -7.614, -6.97], [-4.611, -3.27, -6.945], [-3.082, -8.712, -6.958], [-1.542, -3.286, -6.914], [-3.081, -4.349, -6.923], [-6.152, -8.698, -6.92], [-7.698, -7.64, -6.898], [-6.154, -4.35, -6.902], [-7.699, -6.53, -5.372], [-6.161, -1.085, -5.405], [-4.614, -6.533, -5.393], [-3.076, -1.086, -5.392], [-4.618, -2.172, -5.392], [-6.154, -5.448, -5.385], [-1.54, -2.171, -5.377], [-3.079, -5.444, -5.393], [-6.157, -4.354, -3.848], [-7.696, -7.619, -3.848], [-3.079, -4.354, -3.848], [-4.618, -7.619, -3.848], [-3.079, 0.0, -3.848], [-4.618, -3.265, -3.848], [0.0, 0.0, -3.848], [-1.539, -3.265, -3.848], [-4.618, -2.177, -2.309], [-6.157, -5.442, -2.309], [-1.539, -2.177, -2.309], [-3.079, -5.442, -2.309], [-4.618, -6.531, -2.309], [-3.079, -1.088, -2.309], [-7.696, -6.531, -2.309], [-6.157, -1.088, -2.309], [-3.079, 0.0, -0.77], [-4.618, -3.265, -0.77], [0.0, 0.0, -0.77], [-1.539, -3.265, -0.77], [-3.079, -4.354, -0.77], [-4.618, -7.619, -0.77], [-6.157, -4.354, -0.77], [-7.696, -7.619, -0.77], [-4.618, -6.531, 0.77], [-3.079, -1.088, 0.77], [-7.696, -6.531, 0.77], [-6.157, -1.088, 0.77], [-1.539, -2.177, 0.77], [-3.079, -5.442, 0.77], [-4.618, -2.177, 0.77], [-6.157, -5.442, 0.77], [-3.079, -4.354, 2.309], [-4.618, -7.619, 2.309], [-6.157, -4.354, 2.309], [-7.696, -7.619, 2.309], [0.0, 0.0, 2.309], [-1.539, -3.265, 2.309], [-3.079, 0.0, 2.309], [-4.618, -3.265, 2.309], [-1.539, -2.177, 3.848], [-3.079, -5.442, 3.848], [-4.618, -2.177, 3.848], [-6.157, -5.442, 3.848], [-7.696, -6.531, 3.848], [-6.157, -1.088, 3.848], [-4.618, -6.531, 3.848], [-3.079, -1.088, 3.848], [-0.002, 0.002, 5.38], [-1.537, -3.264, 5.39], [-3.085, -0.007, 5.403], [-4.613, -3.258, 5.399], [-6.152, -4.353, 5.395], [-7.7, -7.613, 5.408], [-3.076, -4.349, 5.382], [-4.624, -7.635, 5.369], [-4.608, -6.559, 6.893], [-3.101, -5.455, 6.894], [-4.627, -2.148, 6.932], [-6.171, -1.081, 6.919], [-6.135, -5.458, 6.92], [-1.549, -2.196, 6.944], [-3.066, -1.077, 6.976], [-7.684, -6.531, 6.991], [-1.594, -3.427, 8.432], [-9.094, -8.642, 8.435], [-3.245, -4.427, 8.46], [-4.534, -7.61, 8.496], [-4.723, -3.188, 8.53], [-6.127, -4.463, 8.526], [-6.125, -8.631, 8.533], [-7.62, -7.531, 8.558], [-4.918, -1.664, 9.733], [-4.498, -6.165, 9.759], [-3.063, -1.116, 10.002], [-1.928, -2.614, 10.02], [-7.439, -6.531, 11.28], [-1.178, -0.552, 11.762], [-4.306, -3.742, 11.812], [-4.291, -0.793, 11.86], [-1.258, -3.551, 11.951], [-4.319, -6.509, 11.997], [-8.78, -7.95, 13.697], [-5.945, -7.942, 13.712], [-5.951, -5.077, 13.723], [-2.658, -5.101, 13.742], [-5.806, -2.136, 13.766], [-2.756, -2.142, 13.825], [-7.355, -3.598, 15.781], [-4.281, -0.719, 15.787], [-4.28, -6.513, 15.691], [-4.293, -3.644, 15.746], [-1.198, -0.671, 15.732], [-7.363, -6.518, 15.8], [-5.826, -5.071, 17.75], [-2.73, -2.161, 17.734], [-8.902, -7.964, 17.739], [-5.835, -2.161, 17.739], [-5.814, -7.961, 17.738], [-2.739, -5.068, 17.751], [-7.357, -3.631, 19.757], [-4.284, -0.694, 19.722], [-4.276, -6.539, 19.707], [-4.282, -3.613, 19.698], [-1.207, -0.687, 19.711], [-7.368, -6.544, 19.762], [-5.706, -5.159, 21.703], [-2.78, -2.111, 21.675], [-8.939, -7.972, 21.843], [-5.824, -2.078, 21.662], [-5.771, -7.981, 21.826], [-2.82, -5.139, 21.718]]}, "structure_relaxed_in_r2scan": {"lattice_angstrom": [[-6.157, 0.0, 0.0], [-3.079, -8.707, 0.0], [-1.285, 1.137, 37.249]], "species": ["Pt", "Y", "Pt", "Y", "Y", "Pt", "Si", "Pt", "Pt", "Pt", "Pt", "Pt", "Si", "Si", "Si", "Si", "Si", "Si", "Si", "C", "C", "Si", "C", "C", "Si", "C", "C", "Si", "C", "Si", "Si", "C", "Si", "Si", "C", "Si", "C", "Si", "C", "Si", "C", "Si", "C", "Si", "C", "Si", "C", "Si", "C", "Si", "C", "Si", "C", "Si", "C", "Si", "C", "Si", "C", "Si", "C", "Si", "C", "Si", "C", "Si", "C", "Si", "C", "Si", "C", "Si", "C", "Si", "C", "Si", "C", "Si", "C", "Si", "C", "Si", "C", "Si", "C", "Si", "C", "Si", "C", "Si", "C", "Si", "C", "Si", "C", "Si", "C", "Si", "C", "Si", "C", "C", "Si", "C", "Si", "C", "Si", "Si", "C", "C", "Si", "Si", "C", "Si", "Si", "C", "Si", "Y", "Y", "Y", "Pt", "Pt", "Pt", "Pt", "Pt", "Pt", "Pt", "Pt", "Pt", "Pt", "Pt", "Pt", "Y", "Y", "Y", "Pt", "Pt", "Pt", "Pt", "Pt", "Pt", "Pt", "Pt", "Pt", "Y", "Y", "Y", "Pt", "Pt", "Pt", "Pt", "Pt", "Pt"], "cartesian_positions_angstrom": [[-6.052, -4.79, -13.917], [-3.044, -4.639, -13.752], [-3.035, -1.854, -13.609], [-5.982, -7.699, -13.569], [-6.25, -1.925, -13.552], [-2.911, -7.603, -13.446], [-5.172, -5.397, -11.849], [-4.442, -0.658, -11.674], [-7.533, -5.535, -11.686], [-1.756, -2.727, -10.828], [-4.282, -7.324, -10.741], [-4.61, -3.198, -10.754], [-8.036, -7.443, -10.533], [-6.36, -0.849, -10.314], [-3.159, -4.931, -10.236], [-2.677, -0.468, -10.221], [-6.427, -4.367, -9.928], [-4.627, -6.506, -8.512], [-4.591, -2.185, -8.503], [-6.143, -1.158, -8.445], [-6.201, -5.427, -8.419], [-1.531, -2.2, -8.411], [-3.045, -1.088, -8.451], [-3.078, -5.435, -8.425], [-7.714, -6.553, -8.397], [-4.625, -7.617, -6.971], [-4.606, -3.27, -6.945], [-3.083, -8.716, -6.96], [-1.538, -3.288, -6.9], [-3.078, -4.348, -6.92], [-6.154, -8.704, -6.932], [-7.7, -7.641, -6.896], [-6.15, -4.351, -6.895], [-7.698, -6.534, -5.375], [-6.16, -1.084, -5.401], [-4.614, -6.536, -5.398], [-3.076, -1.086, -5.392], [-4.617, -2.172, -5.398], [-6.153, -5.449, -5.378], [-1.539, -2.17, -5.379], [-3.079, -5.446, -5.39], [-6.157, -4.354, -3.848], [-7.696, -7.619, -3.848], [-3.079, -4.354, -3.848], [-4.618, -7.619, -3.848], [-3.079, 0.0, -3.848], [-4.618, -3.265, -3.848], [0.0, 0.0, -3.848], [-1.539, -3.265, -3.848], [-4.618, -2.177, -2.309], [-6.157, -5.442, -2.309], [-1.539, -2.177, -2.309], [-3.079, -5.442, -2.309], [-4.618, -6.531, -2.309], [-3.079, -1.088, -2.309], [-7.696, -6.531, -2.309], [-6.157, -1.088, -2.309], [-3.079, 0.0, -0.77], [-4.618, -3.265, -0.77], [0.0, 0.0, -0.77], [-1.539, -3.265, -0.77], [-3.079, -4.354, -0.77], [-4.618, -7.619, -0.77], [-6.157, -4.354, -0.77], [-7.696, -7.619, -0.77], [-4.618, -6.531, 0.77], [-3.079, -1.088, 0.77], [-7.696, -6.531, 0.77], [-6.157, -1.088, 0.77], [-1.539, -2.177, 0.77], [-3.079, -5.442, 0.77], [-4.618, -2.177, 0.77], [-6.157, -5.442, 0.77], [-3.079, -4.354, 2.309], [-4.618, -7.619, 2.309], [-6.157, -4.354, 2.309], [-7.696, -7.619, 2.309], [0.0, 0.0, 2.309], [-1.539, -3.265, 2.309], [-3.079, 0.0, 2.309], [-4.618, -3.265, 2.309], [-1.539, -2.177, 3.848], [-3.079, -5.442, 3.848], [-4.618, -2.177, 3.848], [-6.157, -5.442, 3.848], [-7.696, -6.531, 3.848], [-6.157, -1.088, 3.848], [-4.618, -6.531, 3.848], [-3.079, -1.088, 3.848], [-0.004, 0.002, 5.382], [-1.535, -3.263, 5.392], [-3.084, -0.004, 5.403], [-4.612, -3.256, 5.399], [-6.151, -4.353, 5.395], [-7.701, -7.612, 5.408], [-3.074, -4.351, 5.385], [-4.624, -7.633, 5.367], [-4.608, -6.56, 6.892], [-3.1, -5.452, 6.896], [-4.629, -2.14, 6.929], [-6.175, -1.075, 6.921], [-6.133, -5.452, 6.915], [-1.551, -2.192, 6.945], [-3.066, -1.072, 6.975], [-7.68, -6.524, 6.995], [-1.596, -3.416, 8.446], [-9.094, -8.634, 8.439], [-3.256, -4.423, 8.463], [-4.54, -7.595, 8.497], [-4.726, -3.176, 8.525], [-6.124, -4.449, 8.516], [-6.127, -8.626, 8.537], [-7.62, -7.524, 8.561], [-4.918, -1.675, 9.757], [-4.506, -6.158, 9.761], [-3.067, -1.116, 10.004], [-1.975, -2.648, 10.045], [-7.427, -6.543, 11.305], [-1.168, -0.575, 11.801], [-4.346, -3.754, 11.859], [-4.257, -0.807, 11.862], [-1.281, -3.559, 11.968], [-4.314, -6.528, 11.991], [-8.78, -7.957, 13.692], [-5.942, -7.958, 13.714], [-5.967, -5.095, 13.728], [-2.676, -5.116, 13.748], [-5.814, -2.154, 13.754], [-2.775, -2.16, 13.83], [-7.362, -3.606, 15.743], [-4.284, -0.737, 15.762], [-4.294, -6.519, 15.666], [-4.307, -3.655, 15.748], [-1.194, -0.679, 15.716], [-7.368, -6.534, 15.792], [-5.832, -5.083, 17.718], [-2.724, -2.17, 17.693], [-8.913, -7.972, 17.699], [-5.836, -2.166, 17.71], [-5.809, -7.971, 17.709], [-2.736, -5.076, 17.711], [-7.355, -3.639, 19.709], [-4.281, -0.711, 19.674], [-4.267, -6.529, 19.679], [-4.271, -3.62, 19.636], [-1.204, -0.699, 19.652], [-7.378, -6.549, 19.689], [-5.743, -5.13, 21.621], [-2.769, -2.138, 21.615], [-8.95, -7.977, 21.746], [-5.838, -2.113, 21.608], [-5.789, -7.974, 21.703], [-2.786, -5.122, 21.66]]}}], "notes_on_the_results": {"notes": ["the search could add or remove atoms at the chemical potentials given, as if from a reservoir, and the interface energy includes what that gained; had the two crystals been their only source, with pure elements left over, the same cells would give 1.94 J/m², or less if those elements reacted in turn"]}, "run_times": ["structure search with the learned potential PET-MAD, 2 runs (148 to 153 atoms): 711 to 977 s each on 16 vCPUs (AMD EPYC).", "r²SCAN relaxation in our DFT code (153 atoms): 110 s on 16 vCPUs (AMD EPYC).", "r²SCAN single point in our DFT code (153 atoms): 459 s on 16 vCPUs (AMD EPYC)."]}